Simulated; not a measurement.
{"formula": "Ra2ScO3F", "space_group": "I4mm", "property": "lattice thermal conductivity", "of": {"temperature_K": 600}, "method": {"name": "the phonons' Boltzmann equation with three-phonon, four-phonon and isotope scattering, and wave-like tunnelling between branches, on forces from r²SCAN", "program": "The DFT code, phono3py 4.13 and FourPhonon 1.3, with our own scripts for the force constants", "known_error": "In our test of r²SCAN near 300 K on 7 crystals with such strongly damped phonons, it was typically a factor of 1.4 from the measured value, and mostly too low."}, "notes": ["The crystal is taken as perfectly ordered, and any mixing of its elements on one kind of site, as in a solid solution, would usually lower the conductivity, and greatly if their masses differ widely.", "The conductivity is a mean over directions, for the perfect lattice as it is at 0 K, whether or not that survives to this temperature.", "The force constants were fitted to the forces in 148 randomly displaced supercells, with Born charges found by perturbation theory with r²SCAN.", "The strongest bonds set the cubic forces' share, which says little of a loosely held atom.", "The carriers' medians are weighted by the heat that each mode carries, and that of the free path needn't be the product of the other two. These medians follow whichever modes still carry the heat, so more scattering can raise them.", "Branches are counted from the lowest at each wavevector.", "The phonons' mesh has 1,690 wavevectors, and a listed mode's share of the heat is that of all its equivalent wavevectors together. The modes nearest Γ also stand for the longer waves that the mesh misses, so their shares, and those of the lowest frequencies, depend on the mesh. The four-phonon rates are sampled at random, so the lifetime and share of a mode that is scattered mostly that way can be far off.", "Tunnelling between branches is in the conductivity, and is left out of the shares of the heat and of the medians.", "An element's sites are numbered in the order in which the structure lists them.", "Ra is taken as one isotope, and the defects that radioactive decay leaves in a real crystal, which lower its conductivity, are left out.", "Wavevectors q are in the reciprocal axes of the conventional cell.", "The vibrations are calculated without spin–orbit coupling, which can shift them with such heavy atoms.", "The remaining notes are on the crystal's structure and ground state.", "Nearly all the compounds of Ra from which the hull is built are copies of like elements' compounds, so a missing competing phase is likelier than usual.", "The gap in r²SCAN is typically 20 to 30% too narrow, by our tests."], "caution": "Some of these results are doubtful; see the notes after them.", "values": {"conductivity_W_per_m_K": 2.2, "conductivity_by_axis_W_per_m_K": {"a": 2.6, "b": 2.6, "c": 1.4}, "isotopically_pure_conductivity_W_per_m_K": 2.2, "conductivity_in_100_nm_grains_W_per_m_K": 1.7, "conductivity_by_axis_within_one_100_nm_grain_W_per_m_K": {"a": 2.1, "b": 2.1, "c": 0.96}, "frequency_below_which_heat_is_carried_in_100_nm_grains_cm-1": {"50%": 54, "90%": 334}, "percent_of_heat_by_the_lowest_three_branches_in_100_nm_grains": 61, "lattice_thermal_diffusivity_mm2_per_s": 0.98, "isochoric_heat_capacity_MJ_per_m3_K": 2.26, "heat_carriers": {"median_free_path_nm": 18, "median_speed_km_per_s": 2.1, "median_lifetime_ps": 7.3, "percent_of_heat_capacity_that_carries_half_the_heat": 0.84}, "frequency_below_which_heat_is_carried_cm-1": {"50%": 41, "90%": 313}, "percent_of_heat_by_frequency_cm-1": {"0 to 50": 58, "50 to 100": 20, "100 to 150": 1, "150 to 200": 2, "200 to 250": 2, "250 to 300": 4, "300 to 350": 6, "350 to 400": 3, "over 400": 3}, "percent_of_heat_by_branch": {"1": 27, "2": 23, "3": 21, "4": 2, "5": 4, "6": 2, "7 to 21": 21}, "modes_that_carry_the_most_heat": [{"branch": 3, "at": "q = (1/13, 0, 1/5)", "equivalent_wavevectors": 8, "frequency_cm-1": 31, "speed_km_per_s": 4.0, "lifetime_ps": 24, "percent_of_heat": 5.2}, {"branch": 3, "at": "q = (1/13, 0, 0)", "equivalent_wavevectors": 4, "frequency_cm-1": 27, "speed_km_per_s": 4.3, "lifetime_ps": 32, "percent_of_heat": 5.2}, {"branch": 1, "at": "q = (1/13, 0, 0)", "equivalent_wavevectors": 4, "frequency_cm-1": 12, "speed_km_per_s": 2.0, "lifetime_ps": 120, "percent_of_heat": 4.1}, {"branch": 2, "at": "q = (0, 0, 1/5)", "equivalent_wavevectors": 2, "frequency_cm-1": 9, "speed_km_per_s": 1.9, "lifetime_ps": 270, "percent_of_heat": 2.8}, {"branch": 1, "at": "q = (0, 0, 1/5)", "equivalent_wavevectors": 2, "frequency_cm-1": 9, "speed_km_per_s": 1.9, "lifetime_ps": 270, "percent_of_heat": 2.8}, {"branch": 2, "at": "q = (1/13, 1/13, 1/5)", "equivalent_wavevectors": 8, "frequency_cm-1": 22, "speed_km_per_s": 2.2, "lifetime_ps": 34, "percent_of_heat": 2.0}, {"branch": 2, "at": "q = (1/13, 0, 1/5)", "equivalent_wavevectors": 8, "frequency_cm-1": 20, "speed_km_per_s": 2.6, "lifetime_ps": 21, "percent_of_heat": 1.9}, {"branch": 3, "at": "q = (1/13, 1/13, 1/5)", "equivalent_wavevectors": 8, "frequency_cm-1": 43, "speed_km_per_s": 4.0, "lifetime_ps": 9.2, "percent_of_heat": 1.8}], "heat_capacity_weighted_anharmonic_linewidth_percent_of_frequency": 7.1, "that_linewidth_without_four_phonon_scattering_percent": 4.4, "cubic_forces_at_classical_thermal_displacements_percent_of_harmonic": 21, "four_phonon_percent_of_heat_carrying_phonons_scattering": 16, "tunnelling_percent_of_conductivity": 15}, "structure": {"cell": {"a": 4.2, "c": 14.019}, "sites": [["Ra", "2a", 0, 0, 0], ["Ra", "2a", 0, 0, 0.2754], ["Sc", "2a", 0, 0, 0.6268], ["O", "2a", 0, 0, 0.4834], ["O", "4b", 0, 0.5, 0.1454], ["F", "2a", 0, 0, 0.8005]], "relaxed_in": "r²SCAN", "starting_structure": "a calculated one, made by putting other elements into a structure from the Materials Project or the Crystallography Open Database, with its cell estimated from like compounds, by learned potentials and a fit to DFT's volumes"}, "ground_state": {"method": "r²SCAN", "program": "dft", "energy_above_hull_meV_per_atom": 0, "magnetic_order": "none"}, "notes_on_the_results": {"notes": ["The conductivity would be 17% higher without four-phonon scattering, and unchanged in the relaxation-time approximation.", "Our own correction for the longest sound waves, which phono3py's mesh samples poorly, gives 10% of the conductivity.", "The grains' walls are taken to scatter every phonon. The conductivity in grains includes 0.33 W/(m K) of tunnelling, which was calculated again with the walls' scattering added to the modes' widths. The values by axis within one grain include tunnelling.", "Tunnelling isn't calculated again for the mean values without four-phonon scattering and with one isotope of each element, but is held at 0.32 W/(m K).", "By the fitted force constants, the lowest optical mode at Γ is 68 cm⁻¹, moving the atoms mostly perpendicular to c, with 99% of its kinetic energy on Ra (53% on Ra1 and 46% on Ra2); and the lowest mode of the waves that double the cell, at the zone-boundary point q = (0, 0, 1), is 33 cm⁻¹, moving the atoms mostly perpendicular to c, with 80% of its kinetic energy on Ra (45% on Ra1 and 34% on Ra2). Under 40 cm⁻¹ the fit can be off by tens of cm⁻¹, and can hide a weak instability. A mode can be low because its atoms are heavy, so these shares needn't show which atom is held most loosely.", "At 600 K its phonons are strongly damped. Heat then also shifts their frequencies, which is left out, and can change the value by a third or more.", "A separate calculation of its harmonic spectrum, by frozen waves, found no imaginary mode at its own wavevectors."]}, "run_times": {"this_property": ["Drawing of randomly displaced supercells: 1 s on 4 vCPUs (Intel Xeon).", "r²SCAN single point, 152 runs: from 23 s (21 atoms, 2×2×2 k-mesh) to 2.2 min (35 atoms, 2×2×2 k-mesh) on 4 vCPUs (Intel Xeon), summing to 2.3 h.", "r²SCAN DFPT permittivity and Born charges with their ground state (7 atoms, 72 k-points, 72-point k-mesh for the field's response in a reduced basis, 256-point k-mesh for the sum of the electric susceptibility): 3.5 min on 4 vCPUs (Intel Xeon).", "phono3py and FourPhonon, phonon Boltzmann transport with three-phonon scattering and randomly sampled four-phonon processes, after a fit of force constants to given forces (7 atoms, 1,690 three-phonon q-points): 4.9 min on 16 vCPUs (Intel Xeon).", "Together these used 11 vCPU-hours."]}}